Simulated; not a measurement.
{"formula": "LaO2", "space_group": "P-1", "property": "refractive index and optical absorption", "method": {"name": "r²SCAN by independent particles, moved to HSE06's gap, without excitons, local fields, phonons or spin–orbit coupling", "program": "dft", "known_error": "We have no test on magnets, and in our tests on 54 other crystals with direct gaps over 1.2 eV, it missed the refractive index measured below the gap by 3% on average."}, "notes": ["The onsets share the error of HSE06's gap. We have no test on such magnets, and in our tests on 44 magnetic insulators of 3d metals HSE06 missed the measured gap by 0.7 eV on average.", "Coordinates of k are in the reciprocal axes of the conventional cell.", "The remaining notes are on the crystal's structure and ground state.", "Where the moments lie on non-metals, the gap in r²SCAN can be far narrower than a hybrid functional's.", "r²SCAN can choose the wrong magnetic order, or give one to a crystal that really has none."], "caution": "Some of these results are doubtful; see the notes after them.", "structure": {"cell": {"a": 3.952, "b": 6.009, "c": 7.028, "alpha": 67.08, "beta": 74.56, "gamma": 88.49}, "sites": [["La", "1a", 0, 0, 0], ["La", "2i", 0.3592, 0.4173, 0.2987], ["O", "2i", 0.1306, 0.96, 0.5447], ["O", "2i", 0.159, 0.3787, 0.6793], ["O", "2i", 0.4868, 0.2302, 0.0439]], "relaxed_in": "r²SCAN", "starting_structure": "a calculated one from the Alexandria database"}, "values": {"refractive_index_at_long_wavelengths": 1.95, "electronic_permittivity": 3.8, "refractive_index_at_589_nm": 2.04, "refractive_index_at_589_nm_by_polarisation": {"at 40° from c": 2.0, "at 6° from b": 2.01, "at 21° from a": 2.11}, "birefringence_at_long_wavelengths": 0.097, "birefringence_at_589_nm": 0.116, "abbe_number": null, "onset_of_direct_absorption_at_1_per_μm_eV": 2.49, "onset_above_band_gap_eV": 0.21, "onset_of_direct_absorption_at_10_per_μm_eV": 2.75, "direct_absorption_at_589_nm_per_μm": 0, "efficiency_of_an_ideal_solar_cell_0.5_μm_thick_by_direct_absorption_percent": 11.5}, "ground_state": {"method": "r²SCAN", "program": "dft", "energy_above_hull_meV_per_atom": 70, "magnetic_order": "ferromagnetic", "kind_of_order_is_decided_in_this_method": false}, "notes_on_the_results": {"notes": ["Every transition is moved up by 1.48 eV, which makes the least direct gap 2.47 eV, as in HSE06. The band gap in HSE06 is 2.29 eV, and without phonons nothing is absorbed between the two.", "The transition across r²SCAN's least direct gap, at a point near k = (0.41, −0.18, 0.28), is forbidden or nearly so: its Kane energy 2|p|²/m is under 0.01 eV. No transition at that point up to 3.0 eV higher has a mean Kane energy of 1 eV.", "The polarisations' onsets lie close together: their spread, from where one reaches 1 per μm to where all do, is 0.04 eV.", "Up to 9 eV, the mean ε₂, smoothed, has peaks of 1.3 at 2.8 eV and 5.2 at 7.7 eV.", "The mean index rises by 0.2517 from 656 to 486 nm, for an Abbe number of 4.1, which doesn't count, since the crystal absorbs at or near those wavelengths.", "Sunlight (AM1.5G) offers 9.2 mA/cm² above the band gap of 2.29 eV, of which a film 500 nm thick on a mirror, with no reflection at its front, absorbs 6.3 by direct transitions. With only the radiative loss of a perfect absorber with that gap, a film's efficiency would be 11.5%. That is as uncertain as the absorption near the edge.", "The shift exceeds the gap that it corrects, so the strength of the absorption near the edge is uncertain. Where that absorption is strong, the index is uncertain too, even at long wavelengths. In a magnet one shift for all transitions is crude, and those within an ion's own shell, which colour many such crystals, are missing. Local fields, which are strong in a molecule or a molecular ion, would lower the index most along its bonds, and can halve the birefringence. r²SCAN misplaces the f levels of La, so the transitions from or to them are unreliable.", "The remaining notes are on the crystal's structure and ground state.", "The crystal lies 70 meV per atom above another structure of this formula, one built by analogy with a form of NdO₂, in space group C2/m.", "The magnetic order is undecided, since the lowest states are too close to rank with confidence.", "The gap depends on the order: in r²SCAN and on the same k-points, another state, with opposed spins and no net moment, has a gap that is 0.08 eV wider."]}, "run_times": {"this_property": ["HSE06 single point with band energies (9 atoms, 54 k-points, bands at 10 k-points, spin-polarised): 40 s on 16 vCPUs (AMD EPYC).", "r²SCAN single point with independent-particle optics, 2 runs (9 atoms, 324 k-points, spin-polarised): 55 s (1 k-point for the optics, 49 empty bands) and 3.9 min (67 empty bands) on 16 vCPUs (AMD EPYC).", "Together these used 87 vCPU-minutes."]}}